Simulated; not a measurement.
{"formula": "BaCuF4", "space_group": "Cmc2_1", "property": "surface energy and band edges", "of": {"face": "(1 1 0)", "termination": "F, with Cu at 0.33 Å, F at 0.68 Å and F at 0.78 Å beneath it as cut"}, "method": {"name": "r²SCAN on a slab", "program": "dft"}, "notes": ["The cut parts a slightly buckled plane of atoms, and a face that ends in the whole plane can have very different values.", "The cut breaks 15.0 Ba–F (2.71 to 2.95 Å) and 10.0 Cu–F (1.92 to 2.29 Å) bonds per nm², for the two new faces together.", "The slab is bare and stoichiometric. A learned potential (PET-OMat) chose its cut and starting positions, from which r²SCAN relaxed it, with its middle held.", "The remaining notes are on the crystal's structure and ground state.", "r²SCAN can choose the wrong magnetic order, or give one to a crystal that really has none."], "caution": "Some of these results are doubtful; see the notes after them.", "values": {"surface_energy_J_per_m2": null, "ionisation_energy_eV": null, "electron_affinity_eV": null}, "structure": {"cell": {"a": 4.536, "b": 13.861, "c": 5.481}, "sites": [["Ba", "4a", 0, 0.1339, 0], ["Cu", "4a", 0, 0.4057, 0.0227], ["F", "4a", 0, 0.0717, 0.5181], ["F", "4a", 0, 0.3009, 0.2407], ["F", "4a", 0, 0.3238, 0.7494], ["F", "4a", 0, 0.4817, 0.3193]], "relaxed_in": "r²SCAN", "starting_structure": "a measured one from the Crystallography Open Database", "slab": {"atoms": 72, "thickness_A": 25.9, "surface_cell": {"a": 5.48, "b": 7.29, "gamma": 90.0}}}, "ground_state": {"method": "r²SCAN", "program": "dft", "energy_above_hull_meV_per_atom": 0, "magnetic_order": "antiferromagnetic"}, "notes_on_the_results": {"notes": ["More than 3.5 Å below the face, neighbouring atoms move 0.5 Å against each other as the slab relaxes, so it may no longer be a piece of this crystal. So its figures are unreliable, and none is given as a value.", "The remaining notes are on the crystal's structure and ground state.", "Learned potentials relaxed some other structures of this formula and put them higher, and DFT didn't calculate them, so one may still be lower.", "Without a U, the gap in r²SCAN of a compound with moments on an open d shell can be several times too narrow."], "on_the_method": {"known_error": "None applies, since it gives no value."}}, "run_times": {"this_property": ["The learned potential PET-OMat, first guess at the structure, which DFT may not use (24 atoms): 12 s on 4 vCPUs (Intel Xeon).", "The learned potential PET-OMat, screening and relaxations of candidate slabs, 5 runs: from 94 s (at most 200 atoms, 1 face) to 7.7 min (at most 96 atoms, 11 faces) on 16 vCPUs (AMD EPYC), summing to 16 min.", "r²SCAN relaxation in a fixed cell, 8 runs (spin-polarised, cell with vacuum): from 38 s (48 atoms, 6 k-points, 5 steps) to 5.6 min (72 atoms, 16 k-points, 7 steps) on 16 vCPUs (AMD EPYC), summing to 20 min.", "r²SCAN single point, 20 runs (spin-polarised): from 14 s (24 atoms, 45 k-points) to 10 min (72 atoms, 48 k-points, cell with vacuum) on 16 vCPUs (AMD EPYC), summing to 56 min.", "r²SCAN single point (120 atoms, 36 k-points, spin-polarised, cell with vacuum): 8.5 min on 32 vCPUs (AMD EPYC).", "r²SCAN single point with band energies, 3 runs (72 atoms, spin-polarised, cell with vacuum): from 2.7 min (12 k-points, bands at 18 k-points) to 6.7 min (24 k-points, bands at 29 k-points) on 16 vCPUs (AMD EPYC), summing to 14 min.", "r²SCAN single point with band energies (24 atoms, 24 k-points, bands at 1 k-point, spin-polarised): 33 s on 4 vCPUs (AMD EPYC).", "HSE06 single point with band energies (24 atoms, 24 k-points, bands at 3 k-points, spin-polarised): 2.1 min on 16 vCPUs (AMD EPYC).", "HSE06 single point, 2 runs (48 atoms, spin-polarised, cell with vacuum): 44 min (6 k-points) and 71 min (9 k-points) on 16 vCPUs (AMD EPYC).", "Together these used 64 vCPU-hours.", "These runs were for 6 cuts of its faces together."]}}